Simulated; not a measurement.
{"formula": "ZnGa5Al", "space_group": "P4/mmm", "property": "orbital make-up of the electronic states", "method": {"name": "r²SCAN, with Löwdin's projections of the states", "program": "our DFT code", "known_error": "In our tests on 61 crystals, our DFT code and VASP agreed within 0.05 eV on a centre and 1 point on a share nine times in ten, but another choice of orbitals often changes a share by 10 to 60% of itself, and typically moves a centre by 0.1 eV, or by 0.3 for an early metal's d and 0.7 for a metal's p."}, "notes": ["Our DFT code projects the states on free atoms' orbitals, made orthogonal by Löwdin's method, and our own script averages over energy, so counts and shares are approximate.", "A shell's centre is the mean energy of the middle 80% of its filled states, over all its element's atoms, and its marks are the means around their 10% and 90% points. Its count includes its share of the bonds, so a formally empty shell has one too.", "In our tests against measurement (in arXiv:1505.05245 and arXiv:2007.11150), r²SCAN put the d states of Zn and Cd 1.6 to 3.2 eV too high.", "Energies are from the Fermi level, and states are counted down to −17 eV. A shell may have gaps between its marks, so its centre is a mean and needn't be a level. Weight in a distant band can pull a mark far out, and the centre too.", "Densities of states are of both spins, and are converged to about 5%, except beside narrow peaks and in dips. Those at the Fermi level are averaged over about 0.1 eV, so beside a steep edge they take in its tail.", "The rest of the states lies in shells that aren't named, such as most elements' outer s, or in no orbital, as between the atoms. Most metals' empty p shells aren't projected on, so their neighbours' counts and shares take in part of that weight."], "structure": {"cell": {"a": 3.965, "c": 7.849}, "sites": [["Zn", "1a", 0, 0, 0], ["Ga", "1d", 0.5, 0.5, 0.5], ["Ga", "4i", 0, 0.5, 0.2284], ["Al", "1b", 0, 0, 0.5]], "relaxed_in": "r²SCAN", "starting_structure": "a calculated one from the Alexandria database"}, "values": {"filled_shells": {"Zn 3d": {"electrons_per_atom": 9.9, "centre_eV": -7.83, "lower_mark_eV": -8.1, "upper_mark_eV": -7.5}, "Ga 4s": {"electrons_per_atom": 1.2, "centre_eV": -5.67, "lower_mark_eV": -10.2, "upper_mark_eV": -1.2}, "Ga 4p": {"electrons_per_atom": 2.1, "centre_eV": -4.21, "lower_mark_eV": -9.2, "upper_mark_eV": -0.7}, "Al 3p": {"electrons_per_atom": 1.8, "centre_eV": -5.05, "lower_mark_eV": -10.1, "upper_mark_eV": -0.8}}, "states_at_the_fermi_level_per_eV_per_atom": 0.35, "mean_states_per_eV_per_atom_in_ranges_from_the_fermi_level": {"−1.5 to 0 eV": 0.35, "−0.3 to 0 eV": 0.35, "0 to 0.3 eV": 0.34, "0 to 1.5 eV": 0.36}, "shares_at_the_fermi_level_percent": {"Ga 4p": 56, "Ga 4s": 22, "Al 3p": 8, "the rest": 13}, "states_at_the_fermi_level_per_eV_per_atom_of_its_element": {"Zn 3d": 0.012, "Ga 4s": 0.11, "Ga 4p": 0.27, "Al 3p": 0.19}}, "ground_state": {"method": "r²SCAN", "program": "our DFT code", "energy_above_hull_meV_per_atom": 118, "magnetic_order": "none"}, "notes_on_the_results": {"notes": ["Within 1.5 eV of the Fermi level the density of states, per eV and atom and averaged over about 0.1 eV, is highest (0.38) at +1.20 eV. Within 1.5 eV of the Fermi level it is lowest (0.31) at −0.75 eV."]}, "run_times": {"this_property": ["Our DFT code, r²SCAN single point with density of states (7 atoms, 405 k-points, 2,601-point k-mesh for the density of states): 35 s on 4 vCPUs (Intel Xeon)."]}}